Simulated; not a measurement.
{"formula": "Ho2Ru3Ge5", "space_group": "Ibam", "property": "Bader charges", "method": {"name": "r²SCAN, with Bader's analysis of the density", "program": "our DFT code", "known_error": "In our tests on ten compounds of lanthanides with 4f in the core, our DFT code's charge on the lanthanide was 0.03 to 0.08 e higher than VASP's, and no other element's differed by more."}, "notes": ["Sites are numbered by element in the order of the structure's list, and are given only where an element's atoms differ by 0.05 e or more.", "A Bader charge is not an oxidation state: in a salt it's usually smaller, and in an alloy it also counts how the atoms share the space.", "Our own script averages the atoms' charges, and gives any maximum of the density on a bond between two like atoms of a non-metal or metalloid to those atoms.", "Electrons between the atoms, as in an electride, count as an atom's unless the density has a maximum there.", "The remaining notes are on the crystal's structure and ground state.", "Ho is calculated as trivalent, with its 4f electrons held in the core, so their moment and levels are left out. Its PAW file is pslibrary's, regenerated with an added f projector that was set by agreement with VASP."], "caution": "The crystal's structure or ground state is in some doubt; see the notes after the results.", "values": {"mean_charges_e": {"Ho": 1.65, "Ru": -0.75, "Ge": -0.21}, "charges_of_unlike_sites_e": {"Ru1": -0.5, "Ru2": -0.87, "Ge1": -0.09, "Ge2": -0.23, "Ge3": -0.25}, "mean_basin_volumes_Å3": {"Ho": 15.9, "Ru": 18.9, "Ge": 17.0}}, "structure": {"cell": {"a": 9.781, "b": 12.406, "c": 5.723}, "sites": [["Ho", "8j", 0.231, 0.3603, 0], ["Ru", "4a", 0, 0, 0.25], ["Ru", "8j", 0.0918, 0.6475, 0], ["Ge", "4b", 0.5, 0, 0.25], ["Ge", "8g", 0, 0.2072, 0.25], ["Ge", "8j", 0.1752, 0.0882, 0]], "relaxed_in": "r²SCAN", "starting_structure": "a calculated one from the Materials Project"}, "ground_state": {"method": "r²SCAN", "program": "our DFT code", "energy_above_hull_meV_per_atom": 0, "magnetic_order_without_4f_moments": "none"}, "notes_on_the_results": {"notes": ["The remaining notes are on the crystal's structure and ground state.", "Learned potentials relaxed some other structures of this formula and put them higher, and DFT didn't calculate them, so one may still be lower."]}, "run_times": {"this_property": ["Our DFT code, r²SCAN single point with Bader charges (20 atoms, 288 k-points): 34 s on 16 vCPUs (AMD EPYC)."]}}